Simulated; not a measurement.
{"title": "PH₃(g) → PH₂* + H*, at the two atoms of one dimer (bare Ge and bare Ge) on Si₀.₅Ge₀.₅(001)-2×1, strained to the lattice of Si (−2.0%)", "sort": "dissociative adsorption", "process": "epitaxy on Si₀.₅Ge₀.₅ from the vapour, or its doping, pretreatment or contamination", "equation": "PH₃(g) → PH₂* + H*", "surface": "Si₀.₅Ge₀.₅(001)-2×1, strained to the lattice of Si (−2.0%): rows of dimers, eight to a cell. It is clean. The site is the two atoms of one dimer (Ge and Ge), which are bare. In the equation, * marks a group on the surface.", "molecules": ["phosphine"], "series": [{"series": "dissociative adsorption, as the crystal changes (reaction: PH₃(g) → PH₂* + H*; face: (001)-2×1; cover of the other sites: none; strain: that of growth on Si; at the two atoms of one dimer (bare Ge and bare Ge))", "what_changes": "the crystal", "here": "Si₀.₅Ge₀.₅"}, {"series": "dissociative adsorption, as the site's atoms change (reaction: PH₃(g) → PH₂* + H*; crystal: Si₀.₅Ge₀.₅; face: (001)-2×1; cover of the other sites: none; site: the two atoms of one dimer; strain: that of growth on Si)", "what_changes": "the site's atoms", "here": "at the two atoms of one dimer (bare Ge and bare Ge)"}, {"series": "dissociative adsorption, as the reaction changes (crystal: Si₀.₅Ge₀.₅; face: (001)-2×1; cover of the other sites: none; strain: that of growth on Si; at the two atoms of one dimer (bare Ge and bare Ge))", "what_changes": "the reaction", "here": "PH₃(g) → PH₂* + H*"}], "method": {"slab": "The slab has 7 atomic layers, and was built, before its strain, at the weighted mean of the r²SCAN+rVV10 lattice constants of Si and Ge. Its atoms are in one fixed random arrangement, apart from the site's, and other arrangements would give other values. Its lowest two layers are held, as is the underside's ending of H. The top's reconstruction and cover were chosen, and weren't tested against others. For this record DFT relaxed all but the 64 held atoms of the slab's 144 (Ge₅₇Si₅₅H₃₂), in a periodic cell of 15.37 by 15.37 Å at 90° (2.36 nm²) that is 25 Å high.", "dft": "Plane-wave PAW DFT in our DFT code, with a cutoff of 510 eV (around which the plane waves fade out), the single k-point (0.25, 0.25), Gaussian smearing of 0.02 eV and a dipole correction. Each gas is one molecule in a box, at the same cutoff. Structures were converged on r²SCAN+rVV10's own forces, to 0.03 eV/Å unless a doubt says otherwise, by our optimiser, in which a learned potential only chooses the next point. Each energy is then a single point with a search for lower electronic states, magnetic ones included. The values in HSE06-D3(BJ), rev-vdW-DF2 and RPBE are such single points on r²SCAN+rVV10's structures, and not those methods' own minima or saddles. RPBE has no dispersion term, so can put a state that dispersion binds, as it does a large adsorbed molecule, far too high. The values on a finer k-mesh are single points on the same structures. VASP 6.6.1 repeated r²SCAN+rVV10's single points, with its own PAW datasets and a cutoff of 600 eV.", "search": "Paths were searched with the potential PET-MAD (PET-MAD-S 1.6, learned from r²SCAN without spin), with D3(BJ) added. From 2 choices of reacting atoms it relaxed 211 poses with the bonds half made, tried to climb from 21 of them to saddles, and drove the bonds from 20 other starts, and found 40 paths, repeats included. Some of those tries were on this slab with its other bare atoms of group IV capped by H, since the potential can let them catch the fragments. A saddle from there was only a first guess on the bare slab. 3 of the lowest paths were then tried in DFT. The record gives one that runs downhill from the gas if there is one, and otherwise the lowest, preferring those without side reactions. Each saddle has a negative curvature in DFT, and was followed down on both sides. A lower path, or another reaction altogether, may exist. Any barrier between the gas and the path's start wasn't searched for in DFT.", "zero_point_terms": "They are harmonic, from the vibrations of 10 atoms at and around the reacting bonds, with all the others held. Each is for r²SCAN+rVV10's own states, and needn't suit a method whose value is between others. ", "warnings": "The optimiser's points go through the program's interface for dynamics, which can warn of a trajectory's energy whenever the search jumps to an unrelated structure. A real change of electronic state at a given structure shows against its single point, and is then listed as a doubt."}, "known_errors": ["This sort of step missed our check against measurements. Against 3 measured activation energies of hydrides' and HCl's sticking on Si(001) and Ge(001), with zero-point terms added and the lowest of our mechanisms for each, r²SCAN+rVV10 was off by 0.33 eV on average (98% of their mean size), and too low in each. On the same structures the error was 0.26 eV (77%) in HSE06-D3(BJ), 0.21 eV (62%) in rev-vdW-DF2, 0.19 eV (57%) in RPBE. An apparent activation energy of sticking is only a rough measure of the saddle's energy from the gas.", "In 94 random steps of this kind, a second search with two to four times the tries found a path more than 0.1 eV lower, or one with no barrier, in 6, where barriers averaged 1.0 eV. Six slower ones hadn't ended, and neither search can find a mechanism that wasn't among its routes.", "On our structures, mostly of non-metals, VASP's single points repeated 133 of r²SCAN+rVV10's barriers to 0.008 eV on average (1% of their mean size), and 159 reaction energies to 0.012 eV (1%). A finer k-mesh moved such values by under 0.01 eV on average (under 1%), and by 0.17 eV at most.", "Energies are electronic ones, extrapolated to no smearing, with no zero-point, thermal or entropy terms and no spin–orbit coupling. They hold for this slab and coverage, and the slab's size wasn't varied for this case."], "doubts": ["Some of these results are doubtful; see the notes after them."], "reacting_bonds": {"site_and_mechanism": "PH₂ goes to a surface Ge atom and H to the other", "bonds_to_form": ["P145–Ge12", "H146–Ge11"], "bonds_to_break": ["P145–H146"]}, "outcome": "One saddle was found on the path.", "values": [{"quantity": "barrier", "definition": "The energy of the saddle less that of the adsorbed complex. The path itself starts 0.27 eV above the latter, and no barrier between those two was calculated.", "eV": {"r²SCAN+rVV10": 1.21, "HSE06-D3(BJ)": 1.36, "rev-vdW-DF2": 1.25, "RPBE": 1.22, "r²SCAN+rVV10 on a finer k-mesh": 1.21, "r²SCAN+rVV10 in VASP": 1.22}, "agreement": "The slab's 3 methods with dispersion span 0.15 eV, or 12% of r²SCAN+rVV10's value.", "zero_point_term_to_add_eV": {"r²SCAN+rVV10": -0.11}}, {"quantity": "saddle's energy from the gas", "definition": "The energy of the saddle less that of the reactants apart. It's negative where the saddle lies below the gas's level.", "eV": {"r²SCAN+rVV10": -0.13, "HSE06-D3(BJ)": -0.11, "rev-vdW-DF2": 0.11, "RPBE": 0.54, "r²SCAN+rVV10 on a finer k-mesh": -0.13, "r²SCAN+rVV10 in VASP": -0.14}, "agreement": "The slab's 3 methods with dispersion disagree on the sign, and span 0.24 eV, or 185% of r²SCAN+rVV10's value. RPBE, without dispersion, has the opposite sign to r²SCAN+rVV10.", "zero_point_term_to_add_eV": {"r²SCAN+rVV10": -0.02}}, {"quantity": "reverse barrier", "definition": "The energy of the saddle less that of the path's end.", "eV": {"r²SCAN+rVV10": 1.42, "HSE06-D3(BJ)": 1.5, "rev-vdW-DF2": 1.3, "RPBE": 1.34, "r²SCAN+rVV10 on a finer k-mesh": 1.42, "r²SCAN+rVV10 in VASP": 1.42}, "agreement": "The slab's 3 methods with dispersion span 0.20 eV, or 14% of r²SCAN+rVV10's value.", "zero_point_term_to_add_eV": {"r²SCAN+rVV10": -0.06}}, {"quantity": "adsorption energy", "definition": "The energy of the adsorbed complex less that of the reactants apart. It's negative where the gas binds, before it reacts. Only places near the reacting sites were searched.", "eV": {"r²SCAN+rVV10": -1.34, "HSE06-D3(BJ)": -1.47, "rev-vdW-DF2": -1.15, "RPBE": -0.68, "r²SCAN+rVV10 on a finer k-mesh": -1.35, "r²SCAN+rVV10 in VASP": -1.36}, "agreement": "The slab's 3 methods with dispersion agree on the sign, and span 0.32 eV, or 24% of r²SCAN+rVV10's value. RPBE, without dispersion, has the same sign as r²SCAN+rVV10.", "zero_point_term_to_add_eV": {"r²SCAN+rVV10": 0.09}}, {"quantity": "reaction energy", "definition": "The energy of the path's end less that of the reactants apart. It's negative where the step releases energy. The product is the minimum in which this path ends, and may not be the lowest.", "eV": {"r²SCAN+rVV10": -1.56, "HSE06-D3(BJ)": -1.61, "rev-vdW-DF2": -1.2, "RPBE": -0.8, "r²SCAN+rVV10 on a finer k-mesh": -1.56, "r²SCAN+rVV10 in VASP": -1.56}, "agreement": "The slab's 3 methods with dispersion agree on the sign, and span 0.41 eV, or 26% of r²SCAN+rVV10's value. RPBE, without dispersion, has the same sign as r²SCAN+rVV10.", "zero_point_term_to_add_eV": {"r²SCAN+rVV10": 0.04}}], "rate_constants": {"about": "log₁₀ of rates in s⁻¹ over one saddle at one site, by harmonic transition-state theory. Each takes its method's energies, and r²SCAN+rVV10's quantum vibrations of the atoms that the zero-point terms cover, with those under 50 cm⁻¹ raised to that. The spread is that of the methods with dispersion. It isn't the whole error, since tunnelling, other paths, anharmonic motion and the other atoms' entropy are left out. None is given where a barrier is too low for the theory, or from a molecule that the method binds by under 3kT. They haven't been checked against measurements, and aren't rates of growth or etching.", "tables": [{"of": "From the gas over the saddle. It's for a free site and an ideal gas at 1 Torr, and holds while adsorbed molecules mostly desorb again. None is given where they would mostly fill the site.", "rates": [{"celsius": 400, "log10_per_second": {"r²SCAN+rVV10": 3.1, "HSE06-D3(BJ)": 2.9, "rev-vdW-DF2": 1.3, "RPBE": -2.0}, "spread_in_decades": 1.8}, {"celsius": 600, "log10_per_second": {"r²SCAN+rVV10": 2.9, "HSE06-D3(BJ)": 2.8, "rev-vdW-DF2": 1.6, "RPBE": -0.9}, "spread_in_decades": 1.3}, {"celsius": 800, "log10_per_second": {"r²SCAN+rVV10": 2.9, "HSE06-D3(BJ)": 2.8, "rev-vdW-DF2": 1.8, "RPBE": -0.2}, "spread_in_decades": 1.1}, {"celsius": 1000, "log10_per_second": {"r²SCAN+rVV10": 2.9, "HSE06-D3(BJ)": 2.8, "rev-vdW-DF2": 2.0, "RPBE": 0.3}, "spread_in_decades": 0.9}]}, {"of": "From the adsorbed complex over the saddle. The molecule can desorb instead, so this doesn't rank gases by how readily they react. ", "rates": [{"celsius": 400, "log10_per_second": {"r²SCAN+rVV10": 4.2, "HSE06-D3(BJ)": 3.1, "rev-vdW-DF2": 3.9, "RPBE": 4.1}, "spread_in_decades": 1.1}, {"celsius": 600, "log10_per_second": {"r²SCAN+rVV10": 6.1, "HSE06-D3(BJ)": 5.2, "rev-vdW-DF2": 5.9, "RPBE": 6.1}, "spread_in_decades": 0.9}, {"celsius": 800, "log10_per_second": {"r²SCAN+rVV10": 7.3, "HSE06-D3(BJ)": 6.6, "rev-vdW-DF2": 7.1, "RPBE": 7.3}, "spread_in_decades": 0.7}, {"celsius": 1000, "log10_per_second": {"r²SCAN+rVV10": 8.2, "HSE06-D3(BJ)": 7.6, "rev-vdW-DF2": 8.0, "RPBE": 8.1}, "spread_in_decades": 0.6}]}, {"of": "Backwards from the path's end over the saddle.", "rates": [{"celsius": 400, "log10_per_second": {"r²SCAN+rVV10": 2.4, "HSE06-D3(BJ)": 1.9, "rev-vdW-DF2": 3.3, "RPBE": 3.1}, "spread_in_decades": 1.4}, {"celsius": 600, "log10_per_second": {"r²SCAN+rVV10": 4.8, "HSE06-D3(BJ)": 4.4, "rev-vdW-DF2": 5.5, "RPBE": 5.3}, "spread_in_decades": 1.1}, {"celsius": 800, "log10_per_second": {"r²SCAN+rVV10": 6.3, "HSE06-D3(BJ)": 6.0, "rev-vdW-DF2": 6.9, "RPBE": 6.7}, "spread_in_decades": 0.9}, {"celsius": 1000, "log10_per_second": {"r²SCAN+rVV10": 7.3, "HSE06-D3(BJ)": 7.0, "rev-vdW-DF2": 7.8, "RPBE": 7.7}, "spread_in_decades": 0.8}]}]}, "notes": ["Some of this surface's bare mixed dimers have Si up, as a row's tilts were started alternating. ", "HSE06-D3(BJ)'s values are less sure, since the program warned of the surface before the step, the saddle, the path's end and the adsorbed complex (dispersion reference change)."], "states": {"about": "All of these are r²SCAN+rVV10's, unless a key names another method. An atom's number is its place in the cell, and a bonded neighbour is any atom within about 1.3 times the sum of the covalent radii, which at a saddle can be a mere contact. Energies count from the surface before the step, with any arriving gas far away. An imaginary wavenumber is from DFT's curvature along a direction that the optimiser's model gave, so its size is a lower limit. Stiff vibrations are the harmonic ones above 1300 cm⁻¹, of the atoms around the reacting bonds alone. Bader's charges are left out where their basins were doubtful, and on a slab with covalent bonds between like atoms, where their signs can mislead. Löwdin's are on another scale, and are too positive by the electrons that their orbitals miss, as their mean shows. A slab's gap and edges are those of the whole thin slab at its k-points, surface states and underside included, so they aren't the material's own. Those points omit Γ, so they can overstate even the slab's gap, and serve only to compare states. Where a molecule has no bound empty level, its LUMO is a state of its box. The dipole is the whole cell's, and is positive where its positive end is on top.", "in_order": [{"state": "the surface before the step", "is": "a minimum", "bonded_neighbours_Å": {"Ge11": "Si27 2.46, Ge23 2.50, Ge12 2.51", "Ge12": "Ge24 2.40, Ge28 2.41, Ge11 2.51"}, "loewdin_charges_e": {"Ge11": -0.11, "Ge12": 0.21, "mean of all atoms": 0.03}, "gap_eV": {"r²SCAN+rVV10": 0.77, "HSE06-D3(BJ)": 1.16}, "band_edges_from_the_vacuum_eV": {"r²SCAN+rVV10": {"highest_filled": -5.24, "lowest_empty": -4.47}, "HSE06-D3(BJ)": {"highest_filled": -5.38, "lowest_empty": -4.22}}, "dipole_e_Å": -0.21}, {"state": "the arriving gas", "is": "a molecule of PH₃", "lengths_Å": {"P145–H146": 1.42}, "stiff_vibrations_per_cm": [2395, 2403, 2405], "bonded_neighbours_Å": {"P145": "H146 1.42, H147 1.42, H148 1.42", "H146": "P145 1.42"}, "loewdin_charges_e": {"P145": 0.06, "H146": 0.04, "mean of all atoms": 0.05}, "homo_lumo_gap_eV": {"r²SCAN+rVV10": 6.77, "HSE06-D3(BJ)": 6.92}}, {"state": "the adsorbed complex", "is": "a minimum off the path, the lowest that was found with the gas whole, which may lie at another site", "energy_eV": -1.34, "lengths_Å": {"P145–H146": 1.41, "P145–Si15": 2.29, "P145–Si31": 3.59}, "stiff_vibrations_per_cm": [2360, 2454, 2468], "bonded_neighbours_Å": {"Si15": "P145 2.29, Si31 2.34, Si27 2.34, Ge16 2.51", "Si31": "Si47 2.34, Si15 2.34, Si3 2.38, Ge46 2.40", "P145": "H146 1.41, H147 1.41, H148 1.42, Si15 2.29", "H146": "P145 1.41"}, "loewdin_charges_e": {"Si15": 0.09, "Si31": 0.06, "P145": 0.47, "H146": 0.08, "mean of all atoms": 0.04}, "gap_eV": {"r²SCAN+rVV10": 0.73, "HSE06-D3(BJ)": 1.12}, "dipole_e_Å": 0.27, "other_bonds_since_the_reactants": "Si15–P145 formed"}, {"state": "the path's start", "is": "a minimum", "energy_eV": -1.08, "lengths_Å": {"P145–Ge12": 2.38, "H146–Ge11": 4.32, "P145–H146": 1.41}}, {"state": "the saddle", "is": "a saddle", "energy_eV": -0.13, "lengths_Å": {"P145–Ge12": 2.35, "H146–Ge11": 1.93, "P145–H146": 1.65}, "angles_deg": {"H146–P145–Ge12": 85, "P145–H146–Ge11": 120}, "imaginary_wavenumber_per_cm": 901, "stiff_vibrations_per_cm": [2305, 2443], "bonded_neighbours_Å": {"Ge11": "H146 1.93, Si27 2.41, Ge23 2.45, Ge12 2.52", "Ge12": "P145 2.35, Ge24 2.41, Ge28 2.41, Ge11 2.52", "P145": "H148 1.41, H147 1.43, H146 1.65, Ge12 2.35", "H146": "P145 1.65, Ge11 1.93"}, "loewdin_charges_e": {"Ge11": -0.12, "Ge12": 0.04, "P145": 0.23, "H146": 0.06, "mean of all atoms": 0.03}, "gap_eV": {"r²SCAN+rVV10": 0.78, "HSE06-D3(BJ)": 1.16}, "dipole_e_Å": 0.1}, {"state": "the path's end", "is": "a minimum", "energy_eV": -1.56, "lengths_Å": {"P145–Ge12": 2.33, "H146–Ge11": 1.53, "P145–H146": 3.93}, "stiff_vibrations_per_cm": [2068, 2341, 2362], "bonded_neighbours_Å": {"Ge11": "H146 1.53, Si27 2.39, Ge23 2.43, Ge12 2.48", "Ge12": "P145 2.33, Ge24 2.43, Ge28 2.43, Ge11 2.48", "P145": "H148 1.42, H147 1.43, Ge12 2.33", "H146": "Ge11 1.53"}, "loewdin_charges_e": {"Ge11": 0.09, "Ge12": 0.1, "P145": 0.01, "H146": -0.01, "mean of all atoms": 0.03}, "gap_eV": {"r²SCAN+rVV10": 0.78, "HSE06-D3(BJ)": 1.16}, "dipole_e_Å": -0.21}]}, "structures": {"about": "Positions in Å of the reacting groups and the atoms that hold them, with the vacuum along +z. The slab is periodic in its plane, so two bonded atoms may be printed a cell apart. The minima and saddles are r²SCAN+rVV10's.", "the path's start": "Ge11 8.26 7.83 15.81; Ge12 10.73 7.74 15.13; Ge23 7.80 5.96 14.20; Ge24 11.46 5.65 14.10; Si27 7.85 9.55 14.08; Ge28 11.46 9.75 13.99; P145 12.03 7.77 17.13; H146 11.82 8.82 18.05; H147 13.43 7.83 16.92; H148 11.89 6.64 17.96", "the saddle": "Ge11 8.39 7.80 15.54; Ge12 10.88 7.74 15.15; Ge23 7.77 5.87 14.18; Ge24 11.49 5.63 14.15; Si27 7.83 9.61 14.04; Ge28 11.48 9.78 14.01; P145 10.79 7.95 17.49; H146 9.17 8.18 17.27; H147 11.90 8.40 18.27; H148 10.73 6.61 17.92", "the path's end": "Ge11 8.49 7.80 15.37; Ge12 10.97 7.74 15.35; Ge23 7.79 5.83 14.14; Ge24 11.47 5.68 14.15; Si27 7.84 9.65 14.01; Ge28 11.46 9.72 14.02; P145 11.73 7.97 17.54; H146 7.87 7.86 16.78; H147 13.10 7.87 17.17; H148 11.62 6.58 17.81"}, "notes_on_the_results": {"doubts": ["In the adsorbed complex the molecule is bonded to Si15, outside the named site. So a value that counts from or to that complex isn't this site's own."]}, "run_times": ["relaxations with the learned potential PET-MAD and D3(BJ) (144 atoms): 55 s on 8 vCPUs (Intel Xeon).", "r²SCAN+rVV10 relaxation in our DFT code, with the learned potential PET-MAD choosing the steps, 5 runs (144 to 148 atoms): 92 to 186 s each on 16 vCPUs (AMD EPYC, Intel Xeon).", "r²SCAN+rVV10 single point in our DFT code, with a search for lower electronic states, 8 runs (144 to 148 atoms): 243 to 377 s each on 16 vCPUs (AMD EPYC, Intel Xeon).", "search for the step's paths with the learned potential PET-MAD and D3(BJ), 2 runs (148 to 162 atoms): 2,215 to 4,920 s each on 16 vCPUs (AMD EPYC).", "r²SCAN+rVV10 relaxation of a molecule in our DFT code, with the learned potential PET-MAD choosing the steps, 2 runs (4 atoms): 12 to 22 s each on 8 vCPUs (AMD EPYC).", "r²SCAN+rVV10 single point of a molecule in our DFT code, with a search for lower electronic states, 2 runs (4 atoms): 15 to 16 s each on 8 vCPUs (AMD EPYC).", "r²SCAN+rVV10 search for saddles and their ends in our DFT code, with the learned potential PET-MAD choosing the steps (148 atoms): 1,761 s on 16 vCPUs (AMD EPYC).", "rev-vdW-DF2 single point of a molecule in our DFT code, with a search for lower electronic states (4 atoms): 9 s on 8 vCPUs (AMD EPYC).", "RPBE single point of a molecule in our DFT code, with a search for lower electronic states (4 atoms): 6 s on 8 vCPUs (AMD EPYC).", "HSE06-D3(BJ) single point of a molecule in our DFT code, with a search for lower electronic states (4 atoms): 10 s on 8 vCPUs (AMD EPYC).", "rev-vdW-DF2 single point in our DFT code, with a search for lower electronic states (144 atoms): 165 s on 16 vCPUs (AMD EPYC).", "RPBE single point in our DFT code, with a search for lower electronic states (144 atoms): 131 s on 16 vCPUs (Intel Xeon).", "HSE06-D3(BJ) single point in our DFT code, with a search for lower electronic states (144 atoms): 28 s on one H200.", "r²SCAN+rVV10 single point in our DFT code, with a search for lower electronic states (144 atoms): 511 s on 32 vCPUs (AMD EPYC).", "rev-vdW-DF2 single points on 3 structures in our DFT code, with a search for lower electronic states (148 atoms): 504 s on 16 vCPUs (AMD EPYC).", "RPBE single points on 3 structures in our DFT code, with a search for lower electronic states (148 atoms): 430 s on 16 vCPUs (AMD EPYC).", "HSE06-D3(BJ) single points on 3 structures in our DFT code, with a search for lower electronic states (148 atoms): 81 s on one H200.", "r²SCAN+rVV10 single points on 3 structures in our DFT code, with a search for lower electronic states (148 atoms): 1,489 s on 60 vCPUs (Intel Xeon).", "r²SCAN+rVV10 force constants by finite differences in our DFT code, 4 runs (144 to 148 atoms): 728 to 1,360 s each on 16 vCPUs (AMD EPYC).", "r²SCAN+rVV10 force constants by finite differences in our DFT code (4 atoms): 36 s on 8 vCPUs (AMD EPYC)."]}